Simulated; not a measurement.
{"material": "Zr₂Ni on BAs(001)", "family": "metallic compounds on III–V and II–VI semiconductors", "design": {"semiconductor": "BAs", "face": "(001)", "contact": "Zr2Ni"}, "name": "Zr₂Ni on BAs(001)", "semiconductor": "BAs", "semiconductor_face": "(001)", "contact": "Zr2Ni", "contact_structure": "relaxed from COD 1539772", "contact_space_group": "I4/mcm", "spin": "none, so any magnetic order is left out", "terminating_element": null, "segregated_element": null, "method": "Periodic cells of alternating semiconductor and contact, each with two interfaces and its own orientation of the contact, which takes the strain. The learned potential PET-MAD chose each cell's endings and arrangement. Our DFT code then relaxed all but the semiconductor's middle in r²SCAN (PAW, 480 eV). A barrier joins r²SCAN's Fermi level to the bulk's HSE06 band edges through the electrostatic potential in that middle, with spin–orbit coupling in the valence edge. It and the interface energy are means of the cell's two interfaces. The interface energy is against the bulk semiconductor and the strained contact, whose strain energy is the learned potential's, at the chemical potentials given, and against the pure element for any added atoms. A relaxation has settled once its forces are under 0.12 eV/Å and the next step promises under 0.03 eV, or once they are under 0.35 eV/Å and two steps have gained under 0.03 eV.", "check_against_measurements": {"summary": "This method failed its comparison with measurements on such contacts. Against 47 published barriers of cleanly laid contacts on III–V crystals, nearly all pure metals and two on an antimony-covered face, it was 0.30 eV off (root mean square), and 0.19 eV too low on average. The difference between two contacts on one crystal was 0.22 eV off, which is worse than the 0.17 eV of predicting none, though the difference between two semiconductors under one metal did beat that. These compounds, the ordered alloys and interface energies are unchecked. So these values are this method's, and aren't known to be a real contact's.", "properties": {}}, "notes": ["arsenic's chemical potential is against its layers as r²SCAN relaxed them, which lie much further apart than in grey arsenic", "every interface is clean and at 0 K; the search lets the outer 3 to 4 Å of each crystal mix, which for a reactive metal can take up most or all of the contact, as that may be only 11 Å thick", "the search is short and can miss the lowest arrangement, and the barriers have no image lowering or band bending", "the k-mesh is shifted to leave out the zone's centre, so states at a band's very edge aren't sampled; a negative barrier means that the Fermi level lies in the band, and its size is rough", "VASP supplied the band edges' small steps from the k-mesh to the true extrema, and the spin–orbit shift"], "caution": "Some of these results are doubtful; see the notes after them.", "electron_barrier_eV": 1.0, "hole_barrier_eV": 0.76, "hse06_band_gap_eV": 1.76, "interface_energy_J_per_m2": -0.31, "values_are": "means over the cells", "cells_without_a_result": 0, "barrier_standard_error_eV": 0.14, "barrier_standard_error_is": "from the 0.14 eV by which such a contact's cells usually scatter", "chemical_potentials_against_the_elements_eV": {"B": -0.1, "As": -0.1, "Zr": -0.23, "Ni": -0.47}, "cells": [{"contact_face": "(100)", "contact_strains_percent": [4.6, -3.2], "area_angstrom2": 68.7, "formula": "As55B49Ni17Zr38", "electron_barrier_eV": 1.0, "hole_barrier_eV": 0.76, "interface_energy_J_per_m2": -0.31, "k_mesh": [4, 4, 1], "largest_force_eV_per_angstrom": 0.099, "relaxation_settled": true, "thickest_mixed_layer_angstrom": 2.1, "contact_atoms": 55, "contact_atoms_over_3.6_angstrom_from_the_semiconductors": 27, "structure_from_the_learned_potential": {"lattice_angstrom": [[6.769, 0.0, 0.0], [0.0, 10.154, 0.0], [2.67, 0.083, 36.038]], "species": ["Zr", "Zr", "Zr", "Zr", "Ni", "Ni", "Ni", "Ni", "Zr", "Zr", "Zr", "Zr", "As", "As", "Zr", "Zr", "Ni", "Zr", "Zr", "As", "As", "As", "As", "B", "B", "B", "B", "B", "B", "As", "As", "As", "As", "As", "As", "B", "B", "B", "B", "B", "B", "As", "As", "As", "As", "As", "As", "B", "B", "B", "B", "B", "B", "As", "As", "As", "As", "As", "As", "B", "B", "B", "B", "B", "B", "As", "As", "As", "As", "As", "As", "B", "B", "B", "B", "B", "B", "As", "As", "As", "As", "As", "As", "B", "B", "B", "B", "B", "B", "As", "As", "As", "As", "As", "As", "B", "B", "B", "B", "B", "B", "As", "As", "As", "As", "As", "As", "B", "B", "B", "B", "B", "B", "B", "As", "As", "As", "As", "As", "Zr", "Zr", "Zr", "As", "Zr", "Zr", "Zr", "As", "Ni", "Ni", "Ni", "Ni", "Zr", "Zr", "Zr", "Zr", "Zr", "Zr", "Zr", "Zr", "Ni", "Ni", "Ni", "Ni", "Zr", "Zr", "Zr", "Zr", "Zr", "Zr", "Zr", "Zr", "Ni", "Ni", "Ni", "Ni", "Zr", "Zr", "Zr", "Zr"], "cartesian_positions_angstrom": [[3.083, 8.298, -14.089], [5.139, 0.71, -13.996], [5.262, 5.716, -13.947], [3.09, 3.28, -13.937], [0.798, 4.409, -12.919], [0.793, 7.055, -12.865], [0.659, 2.06, -12.844], [0.675, 9.586, -12.828], [2.837, 0.89, -11.933], [5.245, 8.119, -11.885], [2.98, 5.759, -11.886], [4.889, 3.413, -11.308], [2.319, 8.377, -11.415], [6.458, 5.617, -11.283], [6.054, 0.781, -11.083], [1.53, 3.628, -10.234], [3.55, 7.799, -9.459], [1.093, 6.767, -9.319], [1.46, 9.918, -9.343], [5.796, 8.623, -9.313], [3.46, 1.7, -9.25], [3.599, 5.354, -9.185], [6.709, 2.006, -8.843], [1.831, 4.998, -7.886], [1.737, 1.727, -7.82], [4.993, 1.738, -7.752], [2.524, 8.376, -7.756], [4.385, 8.449, -7.648], [4.843, 5.131, -7.643], [1.758, 3.392, -6.61], [4.984, 0.005, -6.607], [1.771, 6.728, -6.59], [1.756, 10.11, -6.593], [5.037, 3.423, -6.581], [5.062, 6.803, -6.571], [3.392, 0.054, -5.329], [3.384, 3.397, -5.335], [3.413, 6.722, -5.306], [-0.021, -0.048, -5.461], [0.011, 3.398, -5.44], [0.021, 6.788, -5.419], [3.379, 1.714, -4.155], [3.383, 5.063, -4.143], [3.38, 8.468, -4.176], [0.006, 1.685, -4.239], [0.01, 5.078, -4.215], [0.008, 8.459, -4.203], [5.077, 8.461, -2.992], [5.077, 1.692, -2.992], [5.077, 5.077, -2.992], [1.692, 8.461, -2.992], [1.692, 1.692, -2.992], [1.692, 5.077, -2.992], [5.077, 0.0, -1.795], [5.077, 3.384, -1.795], [5.077, 6.769, -1.795], [1.692, 0.0, -1.795], [1.692, 3.384, -1.795], [1.692, 6.769, -1.795], [0.0, 6.769, -0.598], [0.0, 0.0, -0.598], [0.0, 3.384, -0.598], [3.384, 6.769, -0.598], [3.384, 0.0, -0.598], [3.384, 3.384, -0.598], [0.0, 8.461, 0.598], [0.0, 1.692, 0.598], [0.0, 5.077, 0.598], [3.384, 8.461, 0.598], [3.384, 1.692, 0.598], [3.384, 5.077, 0.598], [1.692, 5.077, 1.795], [1.692, 8.461, 1.795], [1.692, 1.692, 1.795], [5.077, 5.077, 1.795], [5.077, 8.461, 1.795], [5.077, 1.692, 1.795], [1.692, 6.769, 2.992], [1.692, 0.0, 2.992], [1.692, 3.384, 2.992], [5.077, 6.769, 2.992], [5.077, 0.0, 2.992], [5.077, 3.384, 2.992], [3.379, 3.383, 4.195], [3.38, 6.764, 4.188], [3.38, -0.002, 4.188], [0.003, 3.388, 4.183], [0.004, 6.764, 4.182], [0.004, 0.0, 4.182], [3.378, 5.077, 5.401], [3.372, 8.456, 5.372], [3.381, 1.689, 5.395], [0.002, 5.076, 5.388], [0.01, 8.455, 5.364], [0.007, 1.701, 5.372], [5.078, 8.455, 6.523], [5.095, 1.694, 6.566], [5.081, 5.077, 6.584], [1.689, 8.454, 6.584], [1.678, 1.675, 6.597], [1.681, 5.091, 6.613], [5.114, 10.129, 7.697], [5.082, 6.796, 7.733], [1.692, 3.378, 7.777], [5.094, 3.381, 7.775], [1.667, 10.139, 7.784], [1.657, 6.78, 7.811], [3.439, 10.132, 8.857], [3.398, 6.825, 8.94], [6.76, 3.368, 9.001], [6.734, 9.928, 8.992], [3.416, 3.381, 8.978], [6.72, 6.962, 8.998], [6.586, 8.439, 9.878], [3.277, 8.535, 10.138], [0.043, 1.601, 10.211], [0.022, 5.104, 10.245], [3.509, 1.636, 10.136], [3.465, 5.106, 10.161], [5.215, 6.888, 11.178], [5.277, 9.991, 11.232], [1.669, 3.34, 11.077], [0.82, 8.366, 11.808], [4.855, 3.348, 11.951], [2.112, 0.57, 12.284], [2.07, 6.016, 12.375], [4.47, 8.395, 13.322], [6.798, 2.006, 13.115], [6.786, 4.625, 13.158], [6.587, 7.123, 13.581], [6.611, 9.662, 13.565], [2.404, 3.312, 14.201], [4.41, 0.823, 14.428], [4.407, 5.818, 14.458], [2.131, 8.396, 14.681], [1.135, 5.801, 15.552], [1.136, 0.839, 15.514], [5.678, 8.399, 15.833], [5.81, 3.316, 15.375], [3.406, 7.105, 16.697], [3.458, 2.089, 16.552], [3.406, 9.695, 16.688], [3.456, 4.547, 16.566], [5.722, 0.84, 17.697], [5.721, 5.797, 17.714], [1.146, 8.396, 17.816], [1.154, 3.311, 17.628], [4.524, 8.406, 18.857], [4.538, 3.31, 18.789], [2.362, 0.818, 18.789], [2.364, 5.81, 18.8], [0.043, 9.699, 19.876], [0.072, 4.573, 19.881], [0.052, 2.065, 19.87], [0.062, 7.089, 19.882], [2.346, 3.302, 20.904], [2.351, 8.394, 20.972], [4.477, 0.817, 20.979], [4.514, 5.821, 20.926]]}, "structure_relaxed_in_r2scan": {"lattice_angstrom": [[6.769, 0.0, 0.0], [0.0, 10.154, 0.0], [2.538, 0.069, 36.066]], "species": ["Zr", "Zr", "Zr", "Zr", "Ni", "Ni", "Ni", "Ni", "Zr", "Zr", "Zr", "Zr", "As", "As", "Zr", "Zr", "Ni", "Zr", "Zr", "As", "As", "As", "As", "B", "B", "B", "B", "B", "B", "As", "As", "As", "As", "As", "As", "B", "B", "B", "B", "B", "B", "As", "As", "As", "As", "As", "As", "B", "B", "B", "B", "B", "B", "As", "As", "As", "As", "As", "As", "B", "B", "B", "B", "B", "B", "As", "As", "As", "As", "As", "As", "B", "B", "B", "B", "B", "B", "As", "As", "As", "As", "As", "As", "B", "B", "B", "B", "B", "B", "As", "As", "As", "As", "As", "As", "B", "B", "B", "B", "B", "B", "As", "As", "As", "As", "As", "As", "B", "B", "B", "B", "B", "B", "B", "As", "As", "As", "As", "As", "Zr", "Zr", "Zr", "As", "Zr", "Zr", "Zr", "As", "Ni", "Ni", "Ni", "Ni", "Zr", "Zr", "Zr", "Zr", "Zr", "Zr", "Zr", "Zr", "Ni", "Ni", "Ni", "Ni", "Zr", "Zr", "Zr", "Zr", "Zr", "Zr", "Zr", "Zr", "Ni", "Ni", "Ni", "Ni", "Zr", "Zr", "Zr", "Zr"], "cartesian_positions_angstrom": [[3.091, 8.316, -14.106], [5.22, 0.744, -14.007], [5.331, 5.75, -13.992], [3.138, 3.31, -13.902], [0.881, 4.483, -12.925], [0.865, 7.057, -12.837], [0.731, 2.08, -12.836], [0.726, 9.581, -12.843], [2.912, 0.885, -11.951], [5.299, 8.163, -11.904], [3.156, 5.79, -11.863], [5.035, 3.329, -11.486], [2.395, 8.382, -11.436], [6.398, 5.636, -11.34], [6.116, 0.76, -11.121], [1.592, 3.68, -10.325], [3.615, 7.745, -9.482], [1.158, 6.746, -9.4], [1.462, 9.884, -9.348], [5.836, 8.61, -9.319], [3.462, 1.734, -9.282], [3.644, 5.327, -9.222], [6.727, 2.049, -8.897], [1.903, 4.992, -7.88], [1.75, 1.712, -7.838], [4.998, 1.755, -7.806], [2.573, 8.368, -7.79], [4.398, 8.447, -7.666], [4.828, 5.112, -7.634], [1.77, 3.378, -6.626], [4.99, 0.022, -6.628], [1.786, 6.733, -6.623], [1.763, 10.077, -6.597], [5.028, 3.403, -6.58], [5.05, 6.801, -6.564], [3.395, 0.054, -5.342], [3.382, 3.387, -5.334], [3.404, 6.732, -5.314], [-0.02, -0.044, -5.467], [0.018, 3.395, -5.446], [0.031, 6.785, -5.432], [3.38, 1.706, -4.155], [3.382, 5.065, -4.152], [3.38, 8.472, -4.18], [0.004, 1.683, -4.244], [0.01, 5.08, -4.223], [0.001, 8.459, -4.211], [5.077, 8.461, -2.992], [5.077, 1.692, -2.992], [5.077, 5.077, -2.992], [1.692, 8.461, -2.992], [1.692, 1.692, -2.992], [1.692, 5.077, -2.992], [5.077, 0.0, -1.795], [5.077, 3.384, -1.795], [5.077, 6.769, -1.795], [1.692, 0.0, -1.795], [1.692, 3.384, -1.795], [1.692, 6.769, -1.795], [0.0, 6.769, -0.598], [0.0, 0.0, -0.598], [0.0, 3.384, -0.598], [3.384, 6.769, -0.598], [3.384, 0.0, -0.598], [3.384, 3.384, -0.598], [0.0, 8.461, 0.598], [0.0, 1.692, 0.598], [0.0, 5.077, 0.598], [3.384, 8.461, 0.598], [3.384, 1.692, 0.598], [3.384, 5.077, 0.598], [1.692, 5.077, 1.795], [1.692, 8.461, 1.795], [1.692, 1.692, 1.795], [5.077, 5.077, 1.795], [5.077, 8.461, 1.795], [5.077, 1.692, 1.795], [1.692, 6.769, 2.992], [1.692, 0.0, 2.992], [1.692, 3.384, 2.992], [5.077, 6.769, 2.992], [5.077, 0.0, 2.992], [5.077, 3.384, 2.992], [3.379, 3.385, 4.198], [3.382, 6.764, 4.19], [3.382, 0.004, 4.191], [0.005, 3.385, 4.191], [0.003, 6.77, 4.193], [0.003, 0.002, 4.192], [3.381, 5.08, 5.402], [3.379, 8.459, 5.379], [3.382, 1.688, 5.401], [0.01, 5.075, 5.393], [0.001, 8.462, 5.393], [0.012, 1.695, 5.393], [5.062, 8.461, 6.564], [5.09, 1.694, 6.583], [5.087, 5.078, 6.587], [1.699, 8.46, 6.599], [1.691, 1.675, 6.616], [1.69, 5.097, 6.617], [5.081, 10.146, 7.756], [5.07, 6.778, 7.767], [1.721, 3.384, 7.789], [5.087, 3.385, 7.791], [1.682, 10.129, 7.832], [1.679, 6.793, 7.836], [3.411, 10.16, 8.98], [3.397, 6.778, 9.002], [6.784, 3.381, 8.971], [6.729, 9.954, 9.027], [3.429, 3.388, 9.031], [6.727, 6.958, 9.026], [6.585, 8.453, 9.911], [3.394, 8.485, 10.228], [0.062, 1.639, 10.151], [0.069, 5.114, 10.156], [3.482, 1.687, 10.268], [3.471, 5.084, 10.275], [5.362, 6.85, 11.353], [5.376, 10.042, 11.365], [1.494, 3.364, 11.407], [0.94, 8.421, 11.866], [4.692, 3.361, 12.34], [2.174, 0.633, 12.495], [2.158, 6.045, 12.542], [4.519, 8.434, 13.397], [6.792, 2.047, 13.364], [6.78, 4.65, 13.378], [6.695, 7.167, 13.689], [6.702, 9.685, 13.681], [2.417, 3.348, 14.417], [4.455, 0.828, 14.588], [4.46, 5.878, 14.598], [2.202, 8.426, 14.803], [1.085, 5.85, 15.693], [1.085, 0.847, 15.677], [5.73, 8.43, 15.928], [5.771, 3.35, 15.576], [3.412, 7.127, 16.778], [3.436, 2.106, 16.678], [3.411, 9.721, 16.78], [3.439, 4.586, 16.678], [5.714, 0.852, 17.846], [5.713, 5.842, 17.85], [1.112, 8.425, 17.946], [1.132, 3.346, 17.777], [4.443, 8.42, 18.885], [4.486, 3.335, 18.856], [2.323, 0.849, 18.856], [2.324, 5.837, 18.854], [-0.013, 9.712, 19.966], [0.01, 4.583, 19.964], [-0.006, 2.092, 19.968], [0.013, 7.119, 19.97], [2.353, 3.326, 20.975], [2.334, 8.403, 20.994], [4.407, 0.833, 21.02], [4.413, 5.846, 20.964]]}}], "notes_on_the_results": {"notes": ["in cell 1 the two interfaces together are rich in the semiconductor's anions, as the search could choose among a face's endings and add atoms; a real contact with fewer to draw on could have another barrier", "the chemical potentials given are in the middle of the range that the two crystals allow; the search could add or remove atoms at those, as if from a reservoir, and the interface energy includes what that gained; had the two crystals been their only source, with pure elements left over, the same cells would give about −0.1 J/m², or less if those elements reacted in turn", "in its cell the two crystals have mixed, so the interface isn't abrupt: the barrier there is that of the mixed layer found, and not of the contact's own crystal and face, and the interface energy includes the heat of that reaction, as far as this thin cell and short search let it go"]}, "run_times": ["structure search with the learned potential PET-MAD, 2 runs (104 to 159 atoms): 482 to 493 s each on 16 vCPUs (AMD EPYC, Intel Xeon).", "r²SCAN relaxation in our DFT code (159 atoms): 403 s on 16 vCPUs (Intel Xeon).", "r²SCAN single point in our DFT code (159 atoms): 1,601 s on 16 vCPUs (AMD EPYC)."]}